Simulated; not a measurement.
{"formula": "Ce(IO3)2F2", "space_group": "Pna2_1", "property": "Bader charges", "method": {"name": "r²SCAN, with Bader's analysis of the density", "program": "our DFT code", "known_error": "In our tests on over 100 crystals, our DFT code's and VASP's mean charges of an element differed by 0.01 e in the median, and by about 0.3 e at most, in perchlorates, where our DFT code's match a calculation with all the electrons."}, "notes": ["A Bader charge is not an oxidation state: in a salt it's usually smaller, and in an alloy it also counts how the atoms share the space.", "Our own script averages the atoms' charges, and gives any maximum of the density on a bond between two like atoms of a non-metal or metalloid to those atoms.", "The values leave out spin–orbit coupling.", "The remaining notes are on the crystal's structure and ground state.", "The gap in r²SCAN is typically 20 to 30% too narrow, by our tests.", "With spin–orbit coupling a gap in r²SCAN is usually too narrow, so it needn't be nearer the real one than the gap without."], "caution": "The crystal's structure or ground state is in some doubt; see the notes after the results.", "values": {"mean_charges_e": {"Ce": 2.62, "I": 2.73, "O": -1.12, "F": -0.7}, "mean_basin_volumes_Å3": {"Ce": 14.5, "I": 17.5, "O": 15.0, "F": 13.9}}, "structure": {"cell": {"a": 8.132, "b": 6.918, "c": 11.896}, "sites": [["Ce", "4a", 0.1816, 0.1197, 0], ["I", "4a", 0.085, 0.6256, 0.1427], ["I", "4a", 0.2017, 0.1616, 0.3277], ["O", "4a", -0.0016, 0.9393, 0.8511], ["O", "4a", 0.0486, 0.8711, 0.0912], ["O", "4a", 0.1269, 0.4534, 0.6398], ["O", "4a", 0.1584, 0.2627, 0.1879], ["O", "4a", 0.169, 0.5208, 0.0163], ["O", "4a", 0.1702, 0.3878, 0.403], ["F", "4a", 0.0717, 0.7662, 0.507], ["F", "4a", 0.1997, 0.2631, 0.8424]], "relaxed_in": "r²SCAN", "starting_structure": "a measured one from the Crystallography Open Database"}, "ground_state": {"method": "r²SCAN", "program": "our DFT code", "energy_above_hull_meV_per_atom": 0, "magnetic_order": "none"}, "notes_on_the_results": {"notes": ["The remaining notes are on the crystal's structure and ground state.", "The ground state's band edges weren't searched for again with spin–orbit coupling, so its gap with that may be too wide."]}, "run_times": {"this_property": ["Our DFT code, r²SCAN single point with Bader charges (44 atoms, 72 k-points): 72 s on 16 vCPUs (AMD EPYC)."]}}